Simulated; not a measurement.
{"material": "amorphous SiO₂/largely crystalline HfO₂ with an oxide layer of 75% La and 25% Ga", "family": "dipole layers between amorphous silica and largely crystalline hafnia", "design": {"dopant": "La", "codopant": "Ga", "share": 25}, "added_cations_1e14_per_cm2": {"Ga": 1.81, "La": 5.44}, "method": "Learned potentials made this structure. NEP89 quenched the two films, and PET-MAD relaxed them, and then, with every mass set to 25 u, melted the middle of the stack at 5000 K, held it at 3200 K for 4.5 ps, cooled it to 1400 K in 9 ps and then to 100 K, and relaxed it. r²SCAN at 500 eV (PAW, Γ point, dipole correction) then relaxed it for up to 12 steps, towards 0.12 eV/Å. Atoms tagged 0 stayed where the potentials put them, and those tagged 2 moved as one body. The undoped stacks' and crystalline oxides' values were calculated beforehand in the DFT code, with the same PAW files. A threshold shift is the vacuum step of a blank, which is the same stack with a layer of HfO₂, less this stack's.", "check_against_measurements": "This method missed its check: for six elements, differences between mean shifts were 0.32 V off, where 0.25 was allowed and predicting no change gives 0.44. That supports a large change's direction, and not its size. The other quantities are unchecked. No measured shift was compared for Ga.", "limits": "There is no silicon channel, gate metal or fixed charge, and the layer was put at the interface by hand. The potentials have no explicit long-range electrostatics. PET-MAD's energies favour large dipoles more than r²SCAN's do, so it probably exaggerates differences between layers. The slab's free faces can set its gap. The melt's height is fixed by an assumed volume for each oxide, which the added thickness mostly repeats.", "note": "This is one small glass. Its step scatters from glass to glass by 0.6 to 1.2 V, depending on the layer, so only the mean of many is a prediction. A state's shares are as the DFT code divides it among the atoms, and another division would give other shares.", "zero_of_the_shifts": "The blank only adds HfO₂ to HfO₂, which should shift nothing, yet its vacuum step lies 0.26 ± 0.05 V from that of the stack with no layer, for an unknown cause. So the zero of these shifts is unsure by about that much, and those from the blank were mostly more negative than the measured ones.", "threshold_shift_of_all_cells_V": {"mean": -0.557, "standard_error": 0.062, "cells": 128, "mean_from_the_stack_with_no_layer": -0.292}, "r2SCAN": {"vacuum_step_hafnia_less_silica_eV": -0.495, "slab_gap_eV": 4.375, "highest_filled_state_shares": {"O": 0.95, "Si": 0.0, "Hf": 0.05, "La": 0.0, "Ga": 0.0}, "lowest_empty_state_shares": {"O": 0.57, "Si": 0.1, "Hf": 0.13, "La": 0.15, "Ga": 0.06}, "threshold_shift_V": -1.132, "largest_force_left_eV_per_angstrom": 0.065, "dopants": {"Ga": {"effective_coordination_number": 3.99, "oxygen_bond_angstrom": 1.84, "share_of_its_oxygens_on_Si": 0.57, "share_of_its_oxygens_on_Hf": 0.14}, "La": {"effective_coordination_number": 5.4, "oxygen_bond_angstrom": 2.442, "share_of_its_oxygens_on_Si": 0.42, "share_of_its_oxygens_on_Hf": 0.5}}, "Si_O_Si_bridges": 42, "oxygens_on_one_Si": 12, "O_O_bonds": 0}, "structure_from_the_learned_potentials": {"cell_angstrom": [10.5, 10.5, 29.0], "elements": "O O O Si O Si Si Si O O O O O O Si O Si Si O O O O O O Si O Si O O Si Si Si O Si O O O Si Si O O O O O O O O Si O O O Si O Si O O O O O O Si O Si O Si O Si O Si O Si O O O O O O O Hf O O O O O O Hf Hf Hf O Hf O Hf O O Hf O O O O O O O O O O Hf O O Hf O O O O Hf O Hf Hf O O O O Hf O Hf O O Hf O O O Hf Hf O O Hf Hf Hf Hf O Hf Hf O O Hf O O La O Ga La O O O O O La O O La La O Ga O La", "tags": "10100011111111100111100011000101010111110011101110101110000000100111000011211211212212221111122212121121122211221111222221211221111121222221222111111111111111111111", "positions_angstrom": [[5.002, 7.734, 11.296], [4.009, 0.845, 5.708], [1.503, 0.456, 11.658], [4.506, 9.771, 5.823], [3.148, 3.468, 6.176], [2.521, 4.906, 6.772], [3.489, 5.078, 9.715], [9.093, 2.912, 9.299], [4.237, 10.075, 11.985], [6.338, 4.505, 12.138], [7.111, 2.159, 12.754], [9.497, 0.428, 12.288], [2.563, 6.192, 10.423], [6.993, 9.202, 11.914], [3.293, 0.486, 15.407], [4.399, 2.02, 8.068], [7.486, 9.611, 6.014], [4.175, 2.258, 9.662], [4.653, 0.27, 14.545], [3.329, 0.957, 9.993], [4.824, 3.531, 14.062], [7.993, 0.663, 5.873], [10.472, 0.589, 6.258], [8.596, 8.468, 5.6], [5.494, 9.312, 11.27], [7.334, 6.828, 10.717], [9.773, 7.464, 6.156], [3.448, 8.718, 5.112], [9.188, 4.302, 8.286], [2.873, 10.375, 11.038], [3.411, 1.947, 6.771], [5.241, 4.909, 13.319], [0.634, 7.739, 5.267], [0.145, 1.43, 11.742], [2.069, 1.305, 7.429], [9.109, 7.626, 12.359], [1.811, 7.822, 12.432], [8.125, 8.192, 11.227], [0.679, 2.22, 14.585], [7.883, 3.265, 10.329], [2.666, 6.396, 6.064], [0.243, 10.16, 8.653], [8.79, 8.874, 9.913], [3.229, 3.531, 10.087], [0.644, 3.656, 15.323], [9.349, 5.873, 6.083], [5.737, 9.831, 9.758], [1.945, 7.628, 10.822], [0.511, 7.755, 10.108], [8.902, 1.745, 8.152], [5.504, 2.371, 10.567], [9.834, 4.478, 6.797], [5.043, 5.356, 10.101], [6.714, 3.007, 11.458], [10.249, 2.285, 10.357], [1.863, 9.152, 6.952], [10.144, 7.732, 7.733], [6.03, 9.548, 5.242], [9.42, 3.087, 5.992], [0.948, 4.583, 6.946], [9.185, 1.55, 6.551], [3.348, 5.159, 8.129], [5.791, 6.756, 10.227], [7.209, 9.273, 7.577], [2.166, 7.961, 5.838], [6.094, 6.001, 14.234], [10.172, 8.667, 9.067], [3.84, 5.699, 13.163], [1.078, 0.036, 7.313], [4.611, 9.432, 7.421], [5.838, 8.989, 8.375], [5.655, 7.423, 8.764], [7.611, 10.261, 14.946], [10.362, 9.116, 14.517], [1.761, 4.26, 23.836], [2.729, 4.545, 18.94], [0.424, 6.006, 17.838], [4.2, 0.751, 23.886], [7.372, 8.921, 16.383], [7.685, 4.256, 15.537], [1.796, 2.513, 21.879], [8.513, 2.066, 17.949], [1.76, 0.76, 23.832], [7.013, 7.754, 23.836], [0.842, 0.727, 20.157], [5.638, 4.254, 22.362], [0.389, 4.256, 22.36], [8.306, 6.003, 23.46], [5.841, 4.194, 20.23], [7.412, 2.412, 19.711], [6.082, 9.627, 18.057], [1.393, 6.018, 19.526], [5.452, 6.041, 18.494], [4.203, 4.253, 23.886], [5.637, 0.752, 22.364], [9.45, 0.756, 23.888], [3.628, 2.251, 19.356], [1.798, 9.504, 21.878], [8.64, 9.566, 17.789], [9.453, 4.255, 23.886], [3.657, 9.765, 19.125], [8.597, 0.605, 20.018], [9.769, 2.508, 22.07], [0.564, 4.267, 20.257], [0.64, 2.303, 18.105], [8.304, 9.502, 23.462], [9.774, 9.508, 22.072], [4.521, 2.502, 22.073], [7.4, 9.404, 19.773], [4.8, 4.483, 16.607], [7.048, 6.005, 21.877], [9.772, 6.005, 22.067], [0.625, 7.779, 20.268], [4.636, 4.064, 18.596], [5.7, 7.991, 20.174], [9.896, 0.664, 18.45], [8.303, 2.505, 23.463], [4.522, 9.502, 22.07], [7.049, 9.499, 21.879], [7.012, 4.257, 23.833], [1.762, 7.753, 23.83], [4.773, 0.835, 18.532], [1.798, 6.001, 21.874], [7.291, 5.871, 19.711], [5.519, 7.764, 16.462], [4.523, 6.002, 22.07], [0.386, 0.758, 22.363], [2.766, 6.803, 15.592], [5.994, 0.737, 20.215], [2.746, 7.468, 18.806], [1.792, 9.326, 19.718], [1.711, 2.697, 19.709], [9.454, 7.753, 23.883], [5.982, 2.5, 18.188], [0.389, 7.754, 22.358], [5.641, 7.752, 22.363], [3.053, 6.002, 23.458], [3.052, 2.504, 23.461], [4.202, 7.752, 23.887], [6.428, 5.771, 16.375], [3.054, 9.501, 23.46], [7.046, 2.503, 21.88], [7.009, 0.753, 23.833], [4.683, 7.974, 18.462], [0.825, 9.695, 18.038], [8.227, 7.636, 19.822], [9.532, 4.073, 17.318], [2.722, 8.948, 10.275], [9.254, 0.01, 14.067], [4.03, 8.011, 14.247], [9.946, 1.342, 15.142], [0.086, 6.33, 14.387], [3.891, 1.181, 16.76], [8.0, 7.224, 15.629], [7.832, 5.685, 17.769], [0.859, 7.926, 16.397], [2.655, 9.502, 15.575], [2.186, 1.576, 14.796], [8.545, 5.549, 13.834], [6.312, 1.969, 14.91], [8.384, 4.164, 19.759], [0.197, 7.804, 13.309], [0.492, 2.495, 12.952], [2.808, 4.615, 15.124]]}, "structure_after_r2SCAN": {"cell_angstrom": [10.5, 10.5, 29.0], "elements": "O O O Si O Si Si Si O O O O O O Si O Si Si O O O O O O Si O Si O O Si Si Si O Si O O O Si Si O O O O O O O O Si O O O Si O Si O O O O O O Si O Si O Si O Si O Si O Si O O O O O O O Hf O O O O O O Hf Hf Hf O Hf O Hf O O Hf O O O O O O O O O O Hf O O Hf O O O O Hf O Hf Hf O O O O Hf O Hf O O Hf O O O Hf Hf O O Hf Hf Hf Hf O Hf Hf O O Hf O O La O Ga La O O O O O La O O La La O Ga O La", "tags": "10100011111111100111100011000101010111110011101110101110000000100111000011211211212212221111122212121121122211221111222221211221111121222221222111111111111111111111", "positions_angstrom": [[5.004, 7.747, 11.286], [4.009, 0.845, 5.708], [1.464, 0.328, 11.545], [4.506, 9.771, 5.823], [3.148, 3.468, 6.176], [2.521, 4.906, 6.772], [3.49, 5.067, 9.716], [9.12, 2.902, 9.281], [4.207, 10.065, 11.915], [6.41, 4.43, 12.021], [7.159, 2.061, 12.683], [9.493, 0.382, 12.192], [2.522, 6.164, 10.374], [6.988, 9.207, 11.896], [3.4, 0.31, 15.238], [4.399, 2.02, 8.068], [7.486, 9.611, 6.014], [4.17, 2.244, 9.658], [4.761, 0.125, 14.378], [3.299, 0.957, 9.956], [4.832, 3.398, 13.838], [7.993, 0.663, 5.873], [10.472, 0.589, 6.258], [8.596, 8.468, 5.6], [5.495, 9.332, 11.249], [7.329, 6.829, 10.721], [9.773, 7.464, 6.156], [3.448, 8.718, 5.112], [9.188, 4.302, 8.286], [2.867, 10.324, 10.952], [3.411, 1.947, 6.771], [5.257, 4.794, 13.145], [0.634, 7.739, 5.267], [0.162, 1.359, 11.657], [2.069, 1.305, 7.429], [9.139, 7.648, 12.285], [1.882, 7.845, 12.361], [8.119, 8.21, 11.199], [0.789, 2.075, 14.485], [7.905, 3.211, 10.288], [2.666, 6.396, 6.064], [0.243, 10.16, 8.653], [8.761, 8.875, 9.868], [3.24, 3.521, 10.089], [0.779, 3.513, 15.216], [9.349, 5.873, 6.083], [5.748, 9.845, 9.741], [1.97, 7.627, 10.755], [0.509, 7.772, 10.099], [8.902, 1.745, 8.152], [5.515, 2.312, 10.532], [9.834, 4.478, 6.797], [5.039, 5.363, 10.091], [6.751, 2.915, 11.408], [10.292, 2.283, 10.312], [1.863, 9.152, 6.952], [10.144, 7.732, 7.733], [6.03, 9.548, 5.242], [9.42, 3.087, 5.992], [0.948, 4.583, 6.946], [9.185, 1.55, 6.551], [3.348, 5.159, 8.129], [5.789, 6.757, 10.226], [7.209, 9.273, 7.577], [2.166, 7.961, 5.838], [6.065, 5.881, 14.092], [10.161, 8.674, 9.062], [3.865, 5.574, 12.93], [1.078, 0.036, 7.313], [4.611, 9.432, 7.421], [5.838, 8.989, 8.375], [5.655, 7.423, 8.764], [7.669, 10.19, 14.83], [10.384, 9.028, 14.444], [1.979, 4.048, 23.602], [2.909, 4.323, 18.72], [0.602, 5.797, 17.626], [4.418, 0.539, 23.652], [7.498, 8.774, 16.179], [7.777, 4.143, 15.324], [2.014, 2.301, 21.645], [8.682, 1.884, 17.738], [1.978, 0.548, 23.598], [7.23, 7.542, 23.603], [1.027, 0.525, 19.928], [5.855, 4.042, 22.129], [0.607, 4.045, 22.126], [8.524, 5.791, 23.226], [6.024, 3.981, 19.992], [7.594, 2.223, 19.477], [6.265, 9.427, 17.866], [1.583, 5.804, 19.305], [5.589, 5.819, 18.252], [4.42, 4.041, 23.653], [5.855, 0.54, 22.13], [9.668, 0.544, 23.654], [3.815, 2.036, 19.164], [2.016, 9.293, 21.644], [8.82, 9.374, 17.55], [9.671, 4.043, 23.652], [3.855, 9.543, 18.955], [8.799, 0.414, 19.787], [9.987, 2.296, 21.836], [0.745, 4.058, 20.025], [0.819, 2.114, 17.876], [8.522, 9.291, 23.228], [9.992, 9.296, 21.839], [4.738, 2.291, 21.839], [7.618, 9.211, 19.551], [4.963, 4.226, 16.386], [7.265, 5.793, 21.643], [9.99, 5.793, 21.833], [0.821, 7.568, 20.04], [4.808, 3.828, 18.376], [5.923, 7.724, 19.942], [10.085, 0.484, 18.205], [8.52, 2.293, 23.229], [4.74, 9.29, 21.836], [7.266, 9.287, 21.645], [7.23, 4.045, 23.599], [1.98, 7.542, 23.596], [4.949, 0.616, 18.345], [2.016, 5.79, 21.64], [7.434, 5.725, 19.471], [5.634, 7.609, 16.279], [4.74, 5.791, 21.836], [0.604, 0.546, 22.129], [2.895, 6.623, 15.439], [6.196, 0.539, 19.994], [2.917, 7.267, 18.584], [1.972, 9.122, 19.498], [1.893, 2.491, 19.476], [9.672, 7.541, 23.649], [6.155, 2.266, 17.938], [0.607, 7.542, 22.124], [5.858, 7.54, 22.129], [3.271, 5.79, 23.225], [3.27, 2.292, 23.227], [4.42, 7.54, 23.653], [6.53, 5.621, 16.183], [3.272, 9.289, 23.227], [7.264, 2.291, 21.646], [7.227, 0.542, 23.599], [4.846, 7.772, 18.26], [1.013, 9.512, 17.823], [8.443, 7.453, 19.615], [9.649, 3.921, 17.12], [2.765, 8.909, 10.151], [9.306, -0.062, 13.971], [4.139, 7.849, 14.078], [10.05, 1.228, 15.062], [0.163, 6.216, 14.171], [4.012, 0.974, 16.6], [8.054, 7.09, 15.339], [7.991, 5.637, 17.53], [0.984, 7.742, 16.239], [2.753, 9.332, 15.371], [2.286, 1.412, 14.66], [8.588, 5.474, 13.614], [6.32, 1.893, 14.842], [8.528, 4.002, 19.466], [0.246, 7.76, 13.201], [0.578, 2.385, 12.868], [2.892, 4.453, 14.965]]}, "run_times": ["melt and quench of 2 cells with the learned potential PET-MAD, 64 runs (164 atoms): 2,234 to 7,259 s each on 4 vCPUs (AMD EPYC, Intel Xeon).", "r²SCAN relaxation, 128 runs (164 atoms): 120 to 1,363 s each on 16 vCPUs (AMD EPYC, Intel Xeon).", "HSE06 single point, 4 runs (164 atoms): 431 to 812 s each on 16 vCPUs (AMD EPYC, Intel Xeon)."]}